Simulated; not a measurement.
{"formula": "ZnSb2F8", "space_group": "C2/m", "property": "Mössbauer parameters", "of": {"nucleus": "121Sb"}, "method": {"name": "r²SCAN+rVV10", "program": "dft", "known_error": "In our tests its isomer shifts missed 16 measured ones by 0.5 mm/s on average, and its quadrupole couplings missed 83 measured ones of various elements, three of them Sb's, by 10% in the median."}, "notes": ["The parameters are for atoms at rest. Velocities are for the γ ray of 37.13 keV. The coupling is eQVzz, for the ground level's tabulated quadrupole moment Q of −543 mb (Stone, IAEA, INDC(NDS)-0833, 2021).", "The isomer shift is against InSb, from the density at the nucleus by a straight line that is fitted to the measured shifts of 16 sites. In our tests that line put InSb itself at +0.47 mm/s, and not at zero. How well it ranks similar crystals hasn't been tested.", "Spin–orbit coupling is left out, which can move the gradients at and beside Sb. In our tests it moved some heavy elements' by next to nothing, and Bi's in Bi₂Se₃ by over half.", "The remaining notes are on the crystal's structure and ground state.", "The gap of a halide in r²SCAN+rVV10 is typically 25 to 35% too narrow, by our tests."], "values": {"sites": {"Sb": {"isomer_shift_mm_per_s": -7.62, "quadrupole_coupling_mm_per_s": 13.08, "Vzz_1e21_V_per_m2": -29.8, "asymmetry": 0.16, "Vzz_axis": "at 28° to its shortest bond (to F)"}}}, "structure": {"cell": {"a": 9.212, "b": 6.92, "c": 5.092, "beta": 107.15}, "sites": [["Zn", "2a", 0, 0, 0], ["Sb", "4i", 0.337, 0, 0.688], ["F", "4i", 0.1293, 0, 0.7305], ["F", "4i", 0.3919, 0, 0.0964], ["F", "8j", 0.142, 0.1985, 0.229]], "relaxed_in": "r²SCAN+rVV10", "starting_structure": "a calculated one from the Alexandria database"}, "ground_state": {"method": "r²SCAN+rVV10", "program": "dft", "energy_above_hull_meV_per_atom": 24, "magnetic_order": "none"}, "notes_on_the_results": {"notes": ["By Löwdin's projections, Sb's valence shell holds 1.81 s and 1.47 p electrons, of which the p orbital along the axis of Vzz holds 0.62 electrons, and the two across it 0.42 each on average. These counts move charge from anions to cations, so they compare only between sites with like neighbours, and to about 0.03 electron. In our tests such counts followed large changes of a gradient, but not always those of about 10%. In a few test crystals an s electron was worth about −19 mm/s of shift, and a p electron +1."]}, "run_times": {"this_property": ["r²SCAN+rVV10 single point with electric field gradients (11 atoms, 256 k-points): 6 s on 16 vCPUs (AMD EPYC).", "r²SCAN+rVV10 single point (11 atoms, 256 k-points): 11 s on 16 vCPUs (AMD EPYC).", "Together these used 4.5 vCPU-minutes."]}}